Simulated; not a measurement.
{"formula": "La4RuPd2", "space_group": "C2/m", "property": "orbital make-up of the electronic states", "method": {"name": "r²SCAN, with Löwdin's projections of the states", "program": "our DFT code", "known_error": "In our tests on 61 crystals, our DFT code and VASP agreed within 0.05 eV on a centre and 1 point on a share nine times in ten, but another choice of orbitals often changes a share by 10 to 60% of itself, and typically moves a centre by 0.1 eV, or by 0.3 for an early metal's d and 0.7 for a metal's p."}, "notes": ["Our DFT code projects the states on free atoms' orbitals, made orthogonal by Löwdin's method, and our own script averages over energy, so counts and shares are approximate.", "A shell's centre is the mean energy of the middle 80% of its filled states, over all its element's atoms, and its marks are the means around their 10% and 90% points. Its count includes its share of the bonds, so a formally empty shell has one too.", "Energies are from the Fermi level, and states are counted down to −12 eV, or −17 for La 5d. A shell may have gaps between its marks, so its centre is a mean and needn't be a level. Weight in a distant band can pull a mark far out, and the centre too.", "Densities of states are of both spins, and are converged to about 5%, except beside narrow peaks and in dips. Those at the Fermi level are averaged over about 0.1 eV, so beside a steep edge they take in its tail.", "The rest of the states lies in shells that aren't named, such as most elements' outer s, or in no orbital, as between the atoms. Most metals' empty p shells aren't projected on, so their neighbours' counts and shares take in part of that weight.", "The d shell of La is wide enough to take in part of the neighbours' states, so its weight in the filled states and at the Fermi level can be too high.", "The f shell of La is empty in the free atom, so its count is mixed in from other states, and its weight in the filled states and at the Fermi level depends much on the projection."], "structure": {"cell": {"a": 13.731, "b": 4.068, "c": 8.754, "beta": 126.1}, "sites": [["La", "4i", 0.0689, 0, 0.3669], ["La", "4i", 0.3277, 0, 0.9125], ["Ru", "2a", 0, 0, 0], ["Pd", "4i", 0.3824, 0, 0.3161]], "relaxed_in": "r²SCAN", "starting_structure": "a calculated one from the Alexandria database"}, "values": {"filled_shells": {"La 5d": {"electrons_per_atom": 2.1, "centre_eV": -1.92, "lower_mark_eV": -3.7, "upper_mark_eV": -0.3}, "La 4f": {"electrons_per_atom": 0.2, "centre_eV": -1.93, "lower_mark_eV": -3.4, "upper_mark_eV": -0.3}, "Ru 4d": {"electrons_per_atom": 7.4, "centre_eV": -2.06, "lower_mark_eV": -2.8, "upper_mark_eV": -1.3}, "Pd 4d": {"electrons_per_atom": 9.3, "centre_eV": -3.3, "lower_mark_eV": -3.9, "upper_mark_eV": -2.6}}, "states_at_the_fermi_level_per_eV_per_atom": 0.65, "mean_states_per_eV_per_atom_in_ranges_from_the_fermi_level": {"−1.5 to 0 eV": 0.63, "−0.3 to 0 eV": 0.58, "0 to 0.3 eV": 0.71, "0 to 1.5 eV": 1.13}, "shares_at_the_fermi_level_percent": {"La 5d": 65, "La 4f": 6, "Ru 4d": 4, "Pd 4d": 4, "the rest": 21}, "states_at_the_fermi_level_per_eV_per_atom_of_its_element": {"La 5d": 0.74, "La 4f": 0.07, "Ru 4d": 0.2, "Pd 4d": 0.085}}, "ground_state": {"method": "r²SCAN", "program": "our DFT code", "energy_above_hull_meV_per_atom": 31, "magnetic_order": "none"}, "notes_on_the_results": {"notes": ["Within 1.5 eV of the Fermi level the density of states, per eV and atom and averaged over about 0.1 eV, is highest (1.72) at the upper end of that range. Within 1.5 eV of the Fermi level it is lowest (0.44) at −0.90 eV."]}, "run_times": {"this_property": ["Our DFT code, r²SCAN single point with density of states (7 atoms, 10×10×10 k-mesh, 18×18×18 k-mesh for the density of states): 1.8 min on 16 vCPUs (AMD EPYC)."]}}